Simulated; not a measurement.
{"material": "amorphous HfAl₂O₅", "defect": "C in place of Al", "method": "These results are calculated by density functional theory, in the hybrid HSE06 unless a key names another functional. The film is modelled by 6 periodic cells, with no surface, which were chosen from 8 for a low energy and a wide gap. First the learned potential PET-MAD-S 1.6 quenched them from the melt at about 70 K/ps, with springs to keep hot anions from pairing. r²SCAN then aged each by keeping whichever of over 100 local disturbances lowered it, and r²SCAN+rVV10 relaxed it to zero stress. Plain r²SCAN then relaxed its atoms once more. Each site is a random Al atom of a cell. The film only relaxes about the defect, and isn't melted or annealed with it, so an impurity that was there during growth may be bonded otherwise. Our plane-wave PAW DFT code relaxed each charge at fixed volume and spin, first in r²SCAN (500 eV) from distorted starts and from the neighbouring charges' structures, and then in HSE06 (450 eV) from the best of those, at the k-point (¼, ¼, ¼), with Γ too for the band edges. Spin–orbit coupling and zero-point motion are left out. Charged cells have Kumagai and Oba's correction, and vertical levels that of Gake et al., both in our own code, with the film's dielectric constants from perturbation theory in r²SCAN, at Γ in one to three of its cells.", "known_error": "In our tests, mostly on vacancies, H and main-group guests in oxides and nitrides, a site's thermodynamic level in HSE06 moved by 0.05 eV in VASP at the same structures (root mean square), by 0.2 in a cell four times as large, and by 0.2 with 60% more starts, which moved a mean of six sites by 0.1. Most hardly moved, and a few by 1 eV or more. Those starts moved HSE06's vertical levels by 0.4 eV, and formation energies in both HSE06 and r²SCAN by 0.2, apart from two sites in Si₃N₄. Where we compared them, HSE06's gaps of such cells lay from about 1.5 eV under measured ones (SiO₂ and AlN) to about 1 over (Nb₂O₅), so whether a level near an edge is in a real film's gap isn't settled.", "check_against_measurements": "In HSE06, eleven vertical levels in amorphous oxides were 0.9 eV from measured absorption, photoemission and detrapping energies (root mean square), which misses our bar of 0.6, though an absorption also has the attraction that these leave out. The error in a change was 1.2 eV, against 2.1 for predicting none. HSE06's thermodynamic levels in two silicate glasses failed against redox potentials in melts: under 80% of pairs were in order, and changes were worse than predicting none. A melt compensates each charge and these cells don't, and the errors follow the defect's charge, by about 1 eV for each unit.", "definitions": "A level is the Fermi level at which two relaxed charges are equal in energy, whatever barrier lies between them. A vertical level keeps the atoms of its first charge, and has no attraction between electron and hole. Each method's edges are its own highest filled and lowest empty levels of the same cell with nothing added. They can be tail states, and they and the film's own traps can lie on the miscoordinated atoms that a fast quench leaves. U is the level at which a charge gains an electron less that at which it loses one. It is given only at sites where every carrier is on or beside the defect, and the spin on the C changes in both steps with no bond between anions made or broken, so its mean needn't be the difference of the mean levels. A carrier counts as spread if under about half of it lies in a sphere of 15 atoms' volume. So small a cell can't hold a shallow, hydrogen-like state. A state with no unpaired electron is spin-restricted. Each method has its own state of each charge, which is the lowest that it found, except that one with a spread carrier has to be 0.7 eV lower to count, and one with a carrier trapped elsewhere 0.5 eV. Charges that weren't tried can be lower, as the film itself can trap further carriers. A bond is any contact within 0.45 Å of the covalent radii's sum that no third atom bridges at over 80°. Formation energies have the Fermi level at the method's own valence edge, and exchange atoms with graphite and fcc Al. They leave out what the glass itself gained, where undoing the defect shows a gain. If the C held all the change, its formal valence would be the charge plus 3.", "charges_tried": ["+1", "0", "−1"], "sites": 6, "levels": [{"charges": "+1/0", "above_valence_edge_in_hse06_ev": {"mean": 4.61, "standard_deviation": 0.23, "sites": 6}, "below_conduction_edge_in_hse06_ev": {"mean": 1.12, "standard_deviation": 0.23, "sites": 6}, "above_valence_edge_by_site_in_hse06_ev": [4.92, 4.44, 4.78, 4.72, 4.47, 4.34], "above_valence_edge_in_r2scan_ev": {"mean": 3.64, "standard_deviation": 0.21, "sites": 6}}, {"charges": "0/−1", "above_valence_edge_in_hse06_ev": {"mean": 3.13, "standard_deviation": 0.29, "sites": 6}, "below_conduction_edge_in_hse06_ev": {"mean": 2.6, "standard_deviation": 0.32, "sites": 6}, "above_valence_edge_by_site_in_hse06_ev": [2.86, 3.57, 2.88, 2.94, 3.38, 3.13], "above_valence_edge_in_r2scan_ev": {"mean": 2.25, "standard_deviation": 0.28, "sites": 6}}, {"charges": "+1/−1", "above_valence_edge_in_hse06_ev": {"mean": 3.87, "standard_deviation": 0.09, "sites": 6}, "below_conduction_edge_in_hse06_ev": {"mean": 1.86, "standard_deviation": 0.13, "sites": 6}, "above_valence_edge_by_site_in_hse06_ev": [3.89, 4.0, 3.83, 3.83, 3.93, 3.74], "above_valence_edge_in_r2scan_ev": {"mean": 2.95, "standard_deviation": 0.08, "sites": 6}}], "vertical_levels": [{"from_charge": "0", "to_charge": "+1", "above_valence_edge_in_hse06_ev": {"mean": 2.08, "standard_deviation": 0.29, "sites": 6}, "below_conduction_edge_in_hse06_ev": {"mean": 3.65, "standard_deviation": 0.31, "sites": 6}, "above_valence_edge_by_site_in_hse06_ev": [2.46, 1.87, 2.24, 2.3, 1.74, 1.89]}, {"from_charge": "0", "to_charge": "−1", "above_valence_edge_in_hse06_ev": {"mean": 6.07, "standard_deviation": 0.31, "sites": 2}, "below_conduction_edge_in_hse06_ev": {"mean": -0.25, "standard_deviation": 0.41, "sites": 2}, "above_valence_edge_by_site_in_hse06_ev": [null, 5.85, null, null, 6.29, null], "notes_on_hse06": ["At 4 of the 6 sites there is no value, as a carrier lay away from the defect, the orbital nearest the gap wasn't the defect's, the changed state wasn't found on it, or a calculation failed. The mean leaves such sites out.", "At 1 of the 6 sites it lies within the conduction band."]}, {"from_charge": "−1", "to_charge": "0", "above_valence_edge_in_hse06_ev": {"mean": 0.33, "standard_deviation": 0.28, "sites": 5}, "below_conduction_edge_in_hse06_ev": {"mean": 5.45, "standard_deviation": 0.28, "sites": 5}, "above_valence_edge_by_site_in_hse06_ev": [0.13, 0.6, 0.25, 0.01, 0.64, null], "notes_on_hse06": ["At 1 of the 6 sites there is no value, as a carrier lay away from the defect, the orbital nearest the gap wasn't the defect's, the changed state wasn't found on it, or a calculation failed. The mean leaves such sites out."]}], "u_by_charge_in_hse06_ev": {"0": {"mean": -1.49, "standard_deviation": 0.49, "sites": 6}}, "states_in_hse06": [{"charge": "+1", "sites_where_it_is_the_lowest_of_the_charges_tried_somewhere_in_the_gap": 6, "sites_by_unpaired_electrons": {"0": 6}, "bonds_of_the_added_C": {"O": {"mean_number": 3.3, "mean_length_angstrom": 1.32}}, "formation_energy_in_r2scan_ev": {"mean": 4.22, "standard_deviation": 0.58, "sites": 6}}, {"charge": "0", "sites_by_where_its_carriers_lie": {"on or beside the defect": 6}, "sites_where_it_is_the_lowest_of_the_charges_tried_somewhere_in_the_gap": 0, "sites_by_unpaired_electrons": {"1": 6}, "sites_by_element_with_most_spin": {"C": 6}, "spin_on_the_added_C_where_the_state_has_unpaired_electrons": {"mean": 0.62, "standard_deviation": 0.04, "sites": 6}, "bonds_of_the_added_C": {"O": {"mean_number": 3.0, "mean_length_angstrom": 1.36}, "Hf": {"mean_number": 0.2, "mean_length_angstrom": 2.83}}, "formation_energy_in_r2scan_ev": {"mean": 7.85, "standard_deviation": 0.57, "sites": 6}}, {"charge": "−1", "sites_by_where_its_carriers_lie": {"on or beside the defect": 6}, "sites_where_it_is_the_lowest_of_the_charges_tried_somewhere_in_the_gap": 6, "sites_by_unpaired_electrons": {"0": 6}, "bonds_of_the_added_C": {"O": {"mean_number": 2.0, "mean_length_angstrom": 1.29}, "Al": {"mean_number": 0.5, "mean_length_angstrom": 2.04}, "Hf": {"mean_number": 0.5, "mean_length_angstrom": 2.38}}, "formation_energy_in_r2scan_ev": {"mean": 10.11, "standard_deviation": 0.59, "sites": 6}}], "film": {"cells": 6, "atoms_in_a_cell": {"Al": 28, "Hf": 14, "O": 70}, "atoms_of_all_its_cells_by_number_of_bonds_in_r2scan": {"Al": {"4": 67, "5": 84, "6": 17}, "Hf": {"5": 4, "6": 35, "7": 39, "8": 6}, "O": {"2": 12, "3": 315, "4": 93}}, "density_in_r2scan_rvv10_g_per_cm3": 5.79, "static_dielectric_constant_in_r2scan": 13.41, "electronic_dielectric_constant_in_r2scan": 3.41, "gap_in_hse06_ev": 5.73, "gap_in_r2scan_ev": 4.59, "cells_found_to_trap_one_hole_stably_with_nothing_added_in_hse06": "6 of 6", "level_of_that_hole_above_valence_edge_in_hse06_ev": {"mean": 0.83, "standard_deviation": 0.22, "sites": 6}, "cells_found_to_trap_one_electron_stably_with_nothing_added_in_hse06": "6 of 6", "level_of_that_electron_above_valence_edge_in_hse06_ev": {"mean": 5.22, "standard_deviation": 0.3, "sites": 6}}, "run_times": ["a batch of r²SCAN relaxations in our DFT code, 96 runs (112 atoms): 14 to 866 s each on 16 vCPUs (AMD EPYC, Intel Xeon).", "a batch of r²SCAN single points in our DFT code, 6 runs (112 atoms): 10 to 14 s each on 16 vCPUs (AMD EPYC).", "a batch of HSE06 relaxations in our DFT code, 31 runs (112 atoms): 99 to 771 s each on 16 vCPUs (AMD EPYC).", "a batch of HSE06 single points in our DFT code, 12 runs (112 atoms): 27 to 491 s each on 16 vCPUs (AMD EPYC)."]}